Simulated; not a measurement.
{"formula": "Tb2CuGe4O12", "space_group": "P-1", "property": "surface energy and band edges", "of": {"face": "(0 1 0)", "termination": "O, with Ge at 0.25 Å, O at 0.49 Å and O at 0.75 Å beneath it as cut"}, "method": {"name": "r²SCAN on a slab, with HSE06 for the band edges that are marked so", "program": "our DFT code", "known_error": "Magnets with a gap are untested, and on ten faces of other crystals ionisation energies were on average 0.8 eV too low in r²SCAN and 0.4 eV off in HSE06, and up to 1.7 and 1.1 too low."}, "notes": ["The cut parts groups that share a corner in the crystal, and leaves the bridging O on only one of them. Such a face may bond again in a way that wasn't found, and lie much lower.", "The slab was started in the crystal's magnetic order, and no other was tried at the face.", "The moments are sizes, for each element's outermost atoms, however deep those lie. Each is within a sphere whose radius is about 0.4 of its atom's shortest bond, so a change in that bond at the face changes the value by that alone.", "The cut breaks 5.1 Ge–O (1.80 Å) and 5.1 Tb–O (2.29 Å) bonds per nm², for the two new faces together.", "The slab's atoms weren't shaken in DFT, so any distortion that orders the orbitals at the face may have been missed. In our tests with a U on six faces whose ions have a choice of orbitals, shaking lowered two surface energies, by 12 and 23%.", "The band edges leave out the 4f levels of Tb, which may really lie in the gap and set the ionisation energy or the affinity.", "The slab is bare and stoichiometric. A learned potential (PET-OMat) chose its cut and starting positions, from which r²SCAN relaxed it, with its middle held. A reconstruction may have been missed.", "The remaining notes are on the crystal's structure and ground state.", "Tb is calculated as trivalent, with its 4f electrons held in the core, so their moment and levels are left out. Its PAW file is pslibrary's, regenerated with an added f projector that was set by agreement with VASP.", "Tb's filled 4f level can really lie above the anions' bands, and narrow the gap greatly.", "r²SCAN can choose the wrong magnetic order, or give one to a crystal that really has none."], "caution": "The crystal's structure or ground state is in some doubt; see the notes after the results.", "structure": {"cell": {"a": 4.919, "b": 7.232, "c": 7.943, "alpha": 66.4, "beta": 87.1, "gamma": 77.28}, "sites": [["Tb", "2i", 0.0481, 0.7685, 0.4533], ["Cu", "1a", 0, 0, 0], ["Ge", "2i", 0.4208, 0.3829, 0.7961], ["Ge", "2i", 0.4608, 0.1677, 0.2218], ["O", "2i", 0.2192, 0.4214, 0.608], ["O", "2i", 0.2293, 0.0653, 0.3875], ["O", "2i", 0.2474, 1.0058, 0.7985], ["O", "2i", 0.2522, 0.7736, 0.1905], ["O", "2i", 0.2659, 0.3053, 0.0103], ["O", "2i", 0.4157, 0.6546, 0.7148]], "relaxed_in": "r²SCAN", "starting_structure": "a measured one from the Crystallography Open Database", "slab": {"atoms": 114, "thickness_A": 19.4, "surface_cell": {"a": 7.94, "b": 9.84, "gamma": 87.1}}}, "values": {"surface_energy_J_per_m2": 0.84, "ionisation_energy_eV": 7.59, "electron_affinity_eV": 5.56, "ionisation_energy_hse06_eV": 8.82, "electron_affinity_hse06_eV": 4.39, "gap_at_face_eV": 2.04, "tensile_surface_stress_averaged_over_directions_N_per_m": 1.6, "outer_atoms_move_out_from_slab_middle_A": {"O": -0.03}, "moment_within_spheres_of_topmost_atoms_μB": {"Cu": 0.69}, "their_moment_within_spheres_in_the_crystal_μB": {"Cu": 0.71}}, "ground_state": {"method": "r²SCAN", "program": "our DFT code", "energy_above_hull_meV_per_atom": 21, "magnetic_order_without_4f_moments": "antiferromagnetic", "kind_of_order_is_decided_in_this_method": false}, "notes_on_the_results": {"notes": ["Relaxing forms new Ge–O bonds of 1.93 Å in place of severed ones.", "The remaining notes are on the crystal's structure and ground state.", "The magnetic order is undecided, since the lowest states are too close to rank with confidence.", "The gap depends on the order: in r²SCAN and on the same k-points, another state, with a net moment of 1.0 μB per formula unit, has a gap that is 0.10 eV narrower.", "Without a U, the gap in r²SCAN of a compound with moments on an open d shell can be several times too narrow."]}, "run_times": {"this_property": ["The learned potential PET-OMat, first guess at the structure, which DFT may not use (38 atoms): 15 s on 4 vCPUs (AMD EPYC).", "The learned potential PET-OMat, screening and relaxations of candidate slabs, 5 runs: from 11 s (at most 96 atoms) to 16 min (at most 200 atoms, 10 faces) on 16 vCPUs, summing to 30 min.", "Our DFT code, r²SCAN relaxation in a fixed cell, 8 runs (spin-polarised, cell with vacuum): from 79 s (76 atoms, 6 k-points, 6 steps) to 7.3 min (190 atoms, 6 k-points, 6 steps) on 16 vCPUs, summing to 32 min.", "Our DFT code, r²SCAN single point, 14 runs (spin-polarised): from 19 s (38 atoms, 36 k-points) to 4.8 min (190 atoms, 6 k-points, cell with vacuum) on 16 vCPUs, summing to 26 min.", "Our DFT code, r²SCAN single point with band energies, 5 runs (spin-polarised): from 18 s (38 atoms, 18 k-points, bands at 1 k-point) to 12 min (190 atoms, 6 k-points, bands at 17 k-points, cell with vacuum) on 16 vCPUs (AMD EPYC), summing to 34 min.", "Our DFT code, HSE06 single point with band energies (38 atoms, 18 k-points, bands at 3 k-points, spin-polarised): 22 min on 32 vCPUs (Intel Xeon).", "Our DFT code, HSE06 single point, 3 runs (spin-polarised, cell with vacuum): from 77 min (76 atoms, 4 k-points) to 3.6 h (114 atoms, 2 k-points) on 32 vCPUs (Intel Xeon), summing to 8.2 h.", "Together these used 307 vCPU-hours.", "These runs were for 4 cuts of its faces together."]}}